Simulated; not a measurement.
{"material": "amorphous LaYO₃ on 4H-SiC", "family": "amorphous insulators on GaN and silicon carbide", "design": {"channel": "4H-SiC", "host": "Y", "guest": "La", "share": 0.5, "nitrogen": 0}, "what": "band alignment of amorphous LaYO₃ on 4H-SiC(0001)", "method": "The line-up is the mean of 10 stacks in r²SCAN, and the insulator's edges are the median of 6 vibrating cells in dielectric-dependent PBE0. All were quenched with the learned potential PET-MAD. The channel's edges are HSE06's, with spin–orbit coupling. The code is our DFT code, but for the channel's lattice and spin–orbit shift and the permittivity, which are VASP's. The interfaces are abrupt, with no interlayer. A stack has a gap if r²SCAN gives it over 0.3 eV at its one k-point. The others are averaged in, and the barriers are unsound if they are the majority. The optical permittivity is from r²SCAN in VASP.", "check_against_measurements": {"summary": "Barriers for holes were compared with 18 photoemission values from three groups, mostly of simple oxides on GaN. A change of insulator within one group's values was 0.63 eV off, against 1.03 eV for predicting no change, but among the metal oxides alone it was hardly better than predicting no change. Barriers for electrons failed the same check (1.6 eV off, no better than no change), and oxynitrides, the interface's own dipole and the other properties are unchecked.", "properties": {"barrier for holes": {"bar": "missed, with an error in a change of 0.63 eV, where 0.5 was allowed and predicting no change gives 1.03", "least_change_taken_as_resolved": "0.65 eV"}}, "failed": {"barrier for electrons": "an error in a change of 1.63 eV, against a bar of 0.50 and 1.60 for predicting no change"}}, "known_limit": "Against 12 measured cases on GaN and SiC, ten of this method's conduction edges were within about 0.8 eV, as often high as low. MgO's was about 3 eV too low, and that of an oxide of Al and Ti 1.5 eV too high. So a change in the barrier for electrons between insulators was no better than predicting none.", "caveats": ["By our own rule, a cell is partly crystallised if its cations' strongest Bragg peak is over half a perfect crystal's. Glassy ones have 0.15 to 0.4 of it, and some lie between.", "The hybrid's gaps of these glasses can miss those of real films by about 2 eV either way. Silica's is 9.9 eV against a measured 8.9 (Afanas'ev and Stesmans, 2000), and MgO's barriers on GaN are 2.3 eV for holes and 0.1 for electrons, against a measured 1.2 and 2.8 (Supardan and colleagues, 2019)."], "caution": "Some of these results are doubtful; see the notes after them.", "percent_of_stacks_with_a_gap": 100.0, "channel_gap_ev": 3.137, "values": {"electron_barrier_ev": -0.042, "hole_barrier_ev": 2.29, "insulator_gap_ev": 5.386, "density_g_cm3": 5.471, "optical_permittivity": 3.926}, "standard_errors_of_sampling": {"electron_barrier_ev": 0.156, "hole_barrier_ev": 0.154, "insulator_gap_ev": 0.097, "density_g_cm3": 0.032, "optical_permittivity": 0.024}, "partly_crystallised_but_counted_with_the_rest": {"stacks": "5 of 10", "cells_of_the_glass": "0 of 6"}, "definitions": "The barrier for holes is the channel's valence edge less the insulator's, and that for electrons is the insulator's conduction edge less the channel's. By our own rule, the glass's valence edge passes over one filled level for every 20 anions, which in oxides usually puts it 0.2 to 0.7 eV under the highest, and with nitrogen can put it further. Its conduction edge passes over up to as many empty levels that are spread over fewer than ten atoms.", "notes_on_the_results": {"caveats": ["Half or more of this design's stacks partly crystallised, so its mean barriers aren't those of a wholly amorphous insulator."]}, "run_times": ["r²SCAN and HSE06 on the channel's crystal in our DFT code (8 atoms): 8 s on 16 vCPUs (Intel Xeon).", "melt, quench and vibrations of the glass with PET-MAD, 6 runs (95 atoms): 1,310 to 1,797 s each on 4 vCPUs (AMD EPYC).", "r²SCAN relaxation of the glass in our DFT code, 6 runs (95 atoms): 314 to 618 s each on 16 vCPUs (AMD EPYC, Intel Xeon).", "levels of the glass in our DFT code, once with HSE06 and twice with dielectric-dependent PBE0, 6 runs (95 atoms): 247 to 301 s each on 16 vCPUs (AMD EPYC).", "melt and quench of the insulator on the channel with PET-MAD, 10 runs (270 atoms): 1,211 to 9,970 s each on 16 vCPUs (AMD EPYC).", "r²SCAN relaxation of the stack in our DFT code, 10 runs (366 atoms): 231 to 517 s each on 16 vCPUs (AMD EPYC, Intel Xeon)."]}